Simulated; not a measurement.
{"material": "amorphous SiO₂/largely crystalline HfO₂ with an oxide layer of 75% Na and 25% Dy", "family": "dipole layers between amorphous silica and largely crystalline hafnia", "design": {"dopant": "Na", "codopant": "Dy", "share": 25}, "added_cations_1e14_per_cm2": {"Dy": 1.81, "Na": 5.44}, "method": "Learned potentials made this structure. NEP89 quenched the two films, and PET-MAD relaxed them, and then, with every mass set to 25 u, melted the middle of the stack at 5000 K, held it at 3200 K for 4.5 ps, cooled it to 1400 K in 9 ps and then to 100 K, and relaxed it. r²SCAN in our DFT code at 500 eV (PAW, Γ point, dipole correction) then relaxed it for up to 12 steps, towards 0.12 eV/Å. Atoms tagged 0 stayed where the potentials put them, and those tagged 2 moved as one body. The undoped stacks' and crystalline oxides' values were calculated beforehand in our DFT code, with the same PAW files. A threshold shift is the vacuum step of a blank, which is the same stack with a layer of HfO₂, less this stack's. The learned potential is poor for open 4f shells, so it melted Y in place of Dy, and only the DFT relaxation tells the two apart. There Dy is trivalent, with its 4f electrons held in the core, so their levels are left out of the gap.", "check_against_measurements": "This method missed its check: for six elements, differences between mean shifts were 0.32 V off, where 0.25 was allowed and predicting no change gives 0.44. That supports a large change's direction, and not its size. The other quantities are unchecked. Measured with Dy alone, in other stacks: about −0.25 V from a 1 nm cap, of which an unknown share reached the interface (Van Elshocht et al., Journal of Vacuum Science and Technology B 27, 209, 2009). No measured shift was compared for Na.", "limits": "There is no silicon channel, gate metal or fixed charge, and the layer was put at the interface by hand. The potentials have no explicit long-range electrostatics. PET-MAD's energies favour large dipoles more than r²SCAN's do, so it probably exaggerates differences between layers. The slab's free faces can set its gap. The melt's height is fixed by an assumed volume for each oxide, which the added thickness mostly repeats.", "note": "This is one small glass. Its step scatters from glass to glass by 0.6 to 1.2 V, depending on the layer, so only the mean of many is a prediction. A state's shares are as our DFT code divides it among the atoms, and another division would give other shares.", "caution": "Some of these results are doubtful; see the notes after them.", "zero_of_the_shifts": "The blank only adds HfO₂ to HfO₂, which should shift nothing, yet its vacuum step lies 0.26 ± 0.05 V from that of the stack with no layer, for an unknown cause. So the zero of these shifts is unsure by about that much, and those from the blank were mostly more negative than the measured ones.", "threshold_shift_of_all_cells_V": {"mean": -1.34, "standard_error": 0.082, "cells": 127, "mean_from_the_stack_with_no_layer": -1.087}, "r2SCAN": {"vacuum_step_hafnia_less_silica_eV": -1.579, "slab_gap_eV": 3.641, "highest_filled_state_shares": {"Si": 0.05, "O": 0.93, "Hf": 0.0, "Na": 0.02, "Dy": 0.0}, "lowest_empty_state_shares": {"Si": 0.0, "O": 0.43, "Hf": 0.57, "Na": 0.0, "Dy": 0.0}, "threshold_shift_V": 0.727, "largest_force_left_eV_per_angstrom": 0.072, "dopants": {"Dy": {"effective_coordination_number": 5.35, "oxygen_bond_angstrom": 2.256, "share_of_its_oxygens_on_Si": 0.64, "share_of_its_oxygens_on_Hf": 0.45}, "Na": {"effective_coordination_number": 4.5, "oxygen_bond_angstrom": 2.347, "share_of_its_oxygens_on_Si": 0.77, "share_of_its_oxygens_on_Hf": 0.38}}, "Si_O_Si_bridges": 41, "oxygens_on_one_Si": 14, "O_O_bonds": 0}, "structure_from_the_learned_potentials": {"cell_angstrom": [10.5, 10.5, 28.0], "elements": "Si O Si O O O O O O Si O O O O Si Si O Si O Si O O O O Si O Si Si O O Si O O Si Si Si O O O Si O Si O O O Si Si Si Si O O O O O O O O O O O Si Si O O Si O O Si O O O O O O O Hf Hf O O Hf O O O Hf O O Hf O Hf O O Hf O Hf O O Hf Hf O O Hf O O Hf O O O O Hf Hf Hf O O O O O Hf O Hf O O O O O O O O Hf Hf O O O Hf Hf Hf O O O O O O Hf Hf O Na O Dy O Dy Na O Na Na O O Na O Na", "tags": "00010100001101010001111001111001111101100101001000011001000111011110001111212111112121212121211111221211212122221112212222211211122122121222122211111111111111", "positions_angstrom": [[9.522, 5.212, 6.416], [1.116, 10.161, 7.626], [8.882, 2.516, 6.409], [2.06, 4.247, 10.048], [2.77, 6.05, 5.584], [7.056, 0.586, 12.809], [8.828, 3.955, 5.632], [6.67, 3.954, 8.982], [2.35, 8.626, 5.701], [1.227, 9.735, 6.037], [5.973, 5.639, 14.265], [7.834, 5.444, 12.366], [7.623, 1.512, 6.142], [4.172, 8.306, 9.99], [9.323, 7.994, 6.356], [3.35, 4.371, 9.179], [2.025, 3.406, 5.321], [4.542, 7.228, 8.867], [2.175, 1.933, 7.372], [2.818, 0.438, 11.366], [8.374, 0.871, 10.542], [0.118, 1.172, 9.195], [2.592, 1.583, 12.471], [5.944, 7.46, 8.048], [6.15, 8.318, 6.668], [4.327, 10.357, 11.526], [7.564, 5.272, 14.048], [9.949, 7.811, 9.501], [2.654, 0.817, 9.771], [8.635, 5.38, 7.784], [1.447, 2.0, 5.914], [8.922, 6.783, 10.234], [4.399, 7.924, 12.543], [6.447, 0.419, 14.311], [9.062, 5.499, 11.26], [3.302, 8.116, 13.707], [1.71, 0.561, 5.194], [4.319, 3.104, 9.511], [3.525, 7.083, 14.922], [3.375, 7.465, 6.152], [9.518, 6.581, 5.573], [7.686, 1.679, 11.748], [7.717, 8.217, 6.248], [4.311, 5.745, 9.545], [3.365, 7.484, 7.777], [2.111, 4.739, 6.297], [0.908, 8.435, 11.875], [8.258, 4.146, 8.759], [6.875, 0.624, 7.308], [3.033, 4.495, 7.593], [9.944, 7.774, 7.862], [6.4, 2.362, 10.982], [10.458, 5.442, 12.008], [5.924, 9.937, 6.76], [8.842, 2.826, 8.007], [9.565, 9.318, 9.904], [4.935, 7.755, 5.697], [0.576, 4.932, 6.796], [10.242, 9.147, 5.667], [1.932, 7.554, 12.91], [9.215, 0.286, 9.325], [5.842, 2.654, 9.472], [5.98, 1.523, 8.301], [0.856, 7.675, 10.378], [4.975, 8.874, 11.301], [8.955, 4.236, 10.213], [8.881, 2.434, 12.484], [1.67, 0.915, 8.524], [10.326, 1.927, 6.037], [8.086, 10.448, 8.153], [0.461, 4.122, 14.389], [10.094, 8.295, 12.743], [5.511, 7.756, 16.856], [5.732, 10.34, 17.593], [1.389, 4.892, 22.802], [1.87, 7.136, 17.479], [8.394, 6.337, 21.272], [6.474, 8.526, 11.157], [8.565, 6.31, 14.768], [9.788, 9.673, 18.942], [9.756, 0.369, 17.2], [1.043, 0.697, 18.93], [6.637, 2.502, 20.796], [7.533, 0.605, 17.403], [1.382, 2.449, 22.739], [3.267, 5.421, 17.073], [3.138, 3.745, 22.378], [0.809, 6.082, 16.177], [6.639, 3.752, 22.382], [8.796, 3.808, 18.895], [4.892, 10.143, 22.798], [10.155, 2.484, 18.532], [10.136, 7.744, 20.781], [1.455, 10.488, 16.969], [8.649, 0.999, 19.218], [7.642, 0.958, 15.336], [4.999, 6.075, 15.979], [4.576, 9.618, 16.19], [6.642, 10.471, 20.985], [8.395, 10.149, 22.796], [2.97, 1.407, 14.494], [3.142, 5.216, 20.986], [1.648, 9.835, 11.649], [6.543, 7.518, 18.665], [10.139, 10.471, 20.975], [4.966, 6.325, 19.222], [3.137, 2.494, 20.79], [0.48, 8.621, 17.742], [4.892, 1.086, 21.276], [10.142, 8.998, 22.364], [1.39, 1.083, 21.263], [10.131, 2.498, 20.784], [10.205, 3.116, 16.633], [6.971, 2.43, 17.645], [7.924, 6.234, 19.039], [8.39, 2.456, 22.748], [4.892, 6.334, 21.275], [6.358, 5.098, 17.079], [3.143, 8.997, 22.368], [6.652, 7.75, 20.79], [3.146, 7.743, 20.786], [3.144, 10.467, 20.978], [4.886, 4.895, 22.806], [1.065, 0.964, 15.203], [3.267, 0.725, 16.51], [1.392, 7.701, 22.734], [1.621, 3.46, 18.246], [1.457, 4.084, 16.112], [6.783, 4.082, 18.787], [8.402, 7.706, 22.747], [6.641, 5.222, 20.993], [7.977, 9.056, 18.428], [8.39, 1.09, 21.27], [1.391, 6.329, 21.268], [3.191, 4.505, 18.942], [4.885, 2.452, 22.752], [6.059, 9.428, 14.76], [4.897, 7.702, 22.745], [8.391, 4.9, 22.803], [10.141, 5.216, 20.982], [2.864, 8.83, 17.083], [6.647, 8.999, 22.374], [10.137, 3.746, 22.374], [1.393, 10.143, 22.789], [5.848, 6.272, 11.782], [7.82, 3.806, 14.635], [9.487, 2.413, 14.6], [3.214, 9.604, 14.328], [0.048, 6.339, 14.003], [8.246, 9.178, 12.036], [4.835, 3.542, 18.964], [8.898, 5.348, 16.912], [5.948, 3.029, 15.722], [1.693, 6.169, 19.153], [3.013, 3.247, 15.208], [2.13, 5.972, 11.227], [5.076, 1.267, 14.568], [0.48, 3.108, 11.157]]}, "structure_after_r2SCAN": {"cell_angstrom": [10.5, 10.5, 28.0], "elements": "Si O Si O O O O O O Si O O O O Si Si O Si O Si O O O O Si O Si Si O O Si O O Si Si Si O O O Si O Si O O O Si Si Si Si O O O O O O O O O O O Si Si O O Si O O Si O O O O O O O Hf Hf O O Hf O O O Hf O O Hf O Hf O O Hf O Hf O O Hf Hf O O Hf O O Hf O O O O Hf Hf Hf O O O O O Hf O Hf O O O O O O O O Hf Hf O O O Hf Hf Hf O O O O O O Hf Hf O Na O Dy O Dy Na O Na Na O O Na O Na", "tags": "00010100001101010001111001111001111101100101001000011001000111011110001111212111112121212121211111221211212122221112212222211211122122121222122211111111111111", "positions_angstrom": [[9.522, 5.212, 6.416], [1.116, 10.161, 7.626], [8.882, 2.516, 6.409], [2.07, 4.301, 10.061], [2.77, 6.05, 5.584], [7.186, 0.642, 12.737], [8.828, 3.955, 5.632], [6.67, 3.954, 8.982], [2.35, 8.626, 5.701], [1.227, 9.735, 6.037], [5.914, 5.708, 14.111], [7.777, 5.532, 12.253], [7.623, 1.512, 6.142], [4.135, 8.28, 10.009], [9.323, 7.994, 6.356], [3.352, 4.383, 9.178], [2.025, 3.406, 5.321], [4.542, 7.228, 8.867], [2.175, 1.933, 7.372], [2.859, 0.527, 11.332], [8.39, 1.019, 10.45], [0.138, 1.198, 9.176], [2.665, 1.716, 12.396], [5.944, 7.46, 8.048], [6.15, 8.318, 6.668], [4.344, 10.393, 11.485], [7.52, 5.389, 13.925], [9.941, 7.884, 9.488], [2.694, 0.846, 9.734], [8.635, 5.38, 7.784], [1.447, 2.0, 5.914], [8.899, 6.862, 10.19], [4.414, 8.015, 12.575], [6.491, 0.624, 14.2], [9.036, 5.578, 11.197], [3.264, 8.285, 13.672], [1.71, 0.561, 5.194], [4.312, 3.111, 9.504], [3.44, 7.315, 14.952], [3.375, 7.465, 6.152], [9.518, 6.581, 5.573], [7.739, 1.783, 11.691], [7.717, 8.217, 6.248], [4.334, 5.742, 9.534], [3.365, 7.484, 7.777], [2.111, 4.739, 6.297], [0.908, 8.573, 11.825], [8.258, 4.146, 8.759], [6.875, 0.624, 7.308], [3.033, 4.495, 7.593], [9.944, 7.774, 7.862], [6.39, 2.41, 10.987], [10.426, 5.566, 11.951], [5.924, 9.937, 6.76], [8.842, 2.826, 8.007], [9.551, 9.386, 9.907], [4.935, 7.755, 5.697], [0.576, 4.932, 6.796], [10.242, 9.147, 5.667], [1.93, 7.694, 12.854], [9.223, 0.34, 9.292], [5.834, 2.662, 9.467], [5.98, 1.523, 8.301], [0.859, 7.778, 10.351], [4.968, 8.899, 11.279], [8.968, 4.284, 10.194], [8.93, 2.551, 12.42], [1.67, 0.915, 8.524], [10.326, 1.927, 6.037], [8.086, 10.448, 8.153], [0.529, 4.28, 14.228], [10.094, 8.455, 12.697], [5.571, 7.81, 16.608], [5.827, 10.217, 17.588], [1.367, 5.28, 22.619], [1.887, 7.385, 17.281], [8.372, 6.725, 21.089], [6.457, 8.525, 11.088], [8.49, 6.474, 14.622], [9.882, 9.975, 18.801], [9.822, 0.774, 17.071], [1.117, 0.993, 18.814], [6.615, 2.889, 20.613], [7.522, 0.781, 17.33], [1.36, 2.836, 22.556], [3.204, 5.618, 16.965], [3.115, 4.132, 22.195], [0.792, 6.296, 16.018], [6.617, 4.139, 22.199], [8.723, 4.057, 18.69], [4.87, 10.53, 22.615], [10.118, 2.755, 18.317], [10.114, 8.132, 20.598], [1.595, 10.794, 16.9], [8.662, 1.28, 19.058], [7.64, 1.152, 15.28], [4.951, 6.124, 15.834], [4.612, 9.676, 16.101], [6.62, 10.859, 20.802], [8.372, 10.537, 22.613], [3.119, 1.707, 14.404], [3.12, 5.603, 20.803], [1.646, 9.975, 11.63], [6.501, 7.948, 18.463], [10.116, 10.858, 20.792], [4.953, 6.752, 19.049], [3.114, 2.882, 20.608], [0.536, 8.961, 17.514], [4.87, 1.473, 21.093], [10.12, 9.386, 22.181], [1.367, 1.47, 21.081], [10.108, 2.886, 20.602], [10.132, 3.506, 16.481], [6.783, 2.523, 17.65], [7.836, 6.59, 18.819], [8.368, 2.844, 22.565], [4.87, 6.721, 21.092], [6.294, 5.134, 16.873], [3.121, 9.384, 22.186], [6.63, 8.137, 20.607], [3.123, 8.13, 20.603], [3.122, 10.855, 20.795], [4.864, 5.282, 22.623], [1.22, 1.377, 15.21], [3.469, 0.908, 16.37], [1.369, 8.089, 22.551], [1.588, 3.655, 18.074], [1.479, 4.31, 15.951], [6.734, 4.323, 18.651], [8.379, 8.093, 22.564], [6.619, 5.61, 20.81], [8.129, 9.336, 18.27], [8.368, 1.477, 21.087], [1.369, 6.716, 21.085], [3.092, 4.745, 18.839], [4.862, 2.839, 22.569], [6.05, 9.655, 14.657], [4.875, 8.09, 22.562], [8.369, 5.287, 22.62], [10.118, 5.603, 20.799], [2.938, 9.072, 17.095], [6.625, 9.387, 22.191], [10.115, 4.133, 22.191], [1.37, 10.53, 22.606], [5.727, 6.235, 11.699], [7.846, 3.943, 14.513], [9.533, 2.575, 14.54], [3.201, 9.787, 14.267], [-0.008, 6.511, 13.908], [8.191, 9.194, 12.017], [4.772, 3.889, 18.891], [8.87, 5.628, 16.823], [6.014, 3.194, 15.609], [1.64, 6.472, 18.972], [3.156, 3.554, 15.095], [2.105, 6.059, 11.194], [5.179, 1.574, 14.287], [0.49, 3.221, 11.189]]}, "notes_on_the_results": {"known_limit": "Where our DFT code holds a lanthanide's 4f shell in the core, it uses pslibrary's PAW files with an added f projector. That projector was set by agreement with VASP, so a repeat in VASP isn't wholly independent. "}, "run_times": ["melt and quench of 2 cells with the learned potential PET-MAD, 64 runs (158 atoms): 2,603 to 5,170 s each on 4 vCPUs (AMD EPYC, Intel Xeon).", "r²SCAN relaxation in our DFT code, 127 runs (158 atoms): 119 to 779 s each on 16 vCPUs (AMD EPYC, Intel Xeon).", "HSE06 single point in our DFT code, 4 runs (158 atoms): 431 to 1,361 s each on 16 vCPUs (AMD EPYC, Intel Xeon)."]}